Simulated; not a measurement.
{"formula": "TiPd3", "space_group": "P6_3/mmc", "property": "relaxed structure and ground state", "method": {"name": "optB88-vdW", "program": "VASP 6.6.1", "in_general": "The crystal is relaxed with density functional theory in VASP, a plane-wave PAW code, using optB88-vdW, a nonlocal van der Waals functional, with spin. DFT starts from a learned potential's guess (PET-MAD or PET-OMat) where that lies near the starting structure, and from the starting structure too where the guess goes far. A few collinear magnetic orders are tried wherever a moment survives, and the relaxation keeps the starting symmetry unless such an order lowers it. All this is at 0 K, for perfectly ordered crystals, without zero-point energy, spin–orbit coupling or a Hubbard U. VASP gives the energies, forces and stresses, and our own optimiser moves the atoms and the cell, with the stress corrected for the finite cutoff."}, "structure": {"cell": {"a": 5.542, "c": 9.055}, "sites": [["Ti", "2a", 0, 0, 0], ["Ti", "2c", "1/3", "2/3", 0.25], ["Pd", "6g", 0.5, 0, 0], ["Pd", "6h", 0.8339, 0.6678, 0.25]], "relaxed_in": "optB88-vdW", "starting_structure": "a calculated one from the Materials Project", "before_relaxation": {"space_group": "P6_3/mmc", "cell": {"a": 5.514, "c": 8.99}, "sites": [["Ti", "2a", 0, 0, 0], ["Ti", "2c", "1/3", "2/3", 0.25], ["Pd", "6g", 0.5, 0, 0], ["Pd", "6h", 0.8335, 0.667, 0.25]]}}, "values": {"volume_Å3_per_atom": 15.05, "density_g_per_cm3": 10.12, "formation_energy_eV_per_atom": -0.659, "band_gap_eV": 0.0, "magnetic_order": "none"}, "notes_on_the_results": {"notes": ["Relaxed TiPd₃: space group P6_3/mmc, 16 atoms in the primitive cell, 15.05 Å³ per atom, 10.12 g/cm³", "Neighbours: Ti1 has 12 Pd at 2.77 Å [cuboctahedron]. Ti2 has 12 Pd at 2.77 Å [anticuboctahedron]. Pd1 has 8 Pd at 2.77 Å and 4 Ti at 2.77 Å [cuboctahedron]. Pd2 has 8 Pd (2 at 2.76, 4 at 2.77 and 2 at 2.78 Å) and 4 Ti at 2.77 Å [anticuboctahedron]. The shortest Ti–Ti distance is 3.92 Å.", "Formation energy: −0.659 eV per atom, from hcp Ti (space group P6_3/mmc) and fcc Pd (space group Fm-3m, ferromagnetic in optB88-vdW, unlike the real metal).", "Magnetism: no moments. No lower state came from starting with parallel spins.", "Band gap (optB88-vdW): none, so it is a metal. The density of states at the Fermi level, averaged over about 0.1 eV, is 0.37 per eV per atom."]}, "run_times": {"this_calculation": ["VASP, optB88-vdW single point, 4 runs (16 atoms): from 1.9 min (144 k-points, light settings) to 4.5 min (144 k-points, spin-polarised, light settings) on 32 vCPUs (AMD EPYC), summing to 12 min.", "The learned potential PET-OMat, finite-difference Hessian to precondition DFT's relaxation, 2 runs (16 atoms): 8 to 10 s each on 4 vCPUs (AMD EPYC).", "VASP, optB88-vdW relaxation, 2 runs (16 atoms, 3 steps): 8.1 min (108 k-points) and 8.4 min (245 k-points) on 32 vCPUs.", "VASP, optB88-vdW single point with band energies (16 atoms, 245 k-points, bands at 64 k-points): 6.1 min on 32 vCPUs (Intel Xeon).", "Together these used 18 vCPU-hours."]}}